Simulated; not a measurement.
{"formula": "La2PdSi", "space_group": "P2_1/m", "property": "plasma frequency and Fermi velocity", "method": {"name": "r²SCAN", "program": "The DFT code and BoltzTraP2 26.3.1", "known_error": "In our tests on 28 metals, its plasma frequencies missed the measured ones by 13% in the median and were mostly too high, most of all in the magnets Fe and FeSn, at 1.7 and 2.6 times the measured."}, "notes": ["BoltzTraP2 interpolated the bands from 2036 irreducible k-points. The sums over the Fermi surface are at 300 K, without spin–orbit coupling. The plasma frequency is Drude's, unscreened. All electrons are taken to have one mean free path λ, which isn't calculated. Correlations that make electrons heavier are left out."], "structure": {"cell": {"a": 6.048, "b": 4.436, "c": 8.419, "beta": 110.52}, "sites": [["La", "2e", 0.1973, 0.25, 0.4175], ["La", "2e", 0.7094, 0.25, 0.9391], ["Pd", "2e", 0.168, 0.25, 0.7814], ["Si", "2e", 0.6338, 0.25, 0.2923]], "relaxed_in": "r²SCAN", "starting_structure": "a calculated one from the Alexandria database"}, "values": {"plasma_frequency_eV": 2.04, "rms_fermi_velocity_1e5_m_per_s": 2.77, "resistivity_times_mean_free_path_1e-16_ohm_m2": 35.7, "lowest_plasma_frequency_eV": 1.85, "highest_plasma_frequency_eV": 2.25, "resistivity_times_mean_free_path_along_best_axis_1e-16_ohm_m2": 29.7, "resistivity_times_mean_free_path_along_worst_axis_1e-16_ohm_m2": 42.2}, "ground_state": {"method": "r²SCAN", "program": "dft", "energy_above_hull_meV_per_atom": 44, "magnetic_order": "none"}, "notes_on_the_results": {"notes": ["The plasma frequency is 2.25 eV at 5° from [101], 1.98 along b and 1.85 at 15° from [10−1], with a root mean square of 2.04. On their own k-mesh, these sums have 0.55 states per eV and atom at the Fermi level.", "The resistivity times λ is 29.7 × 10⁻¹⁶ Ω m² at 12° from [101], 37.3 along b and 42.2 at 8° from [10−1], with a harmonic mean of 35.7.", "The remaining notes are on the crystal's structure and ground state.", "Another structure of this formula, one from Alexandria in space group Amm2, lies 20 meV per atom below the crystal."]}, "run_times": {"this_property": ["r²SCAN single point with band energies, 8 runs (8 atoms, 240 k-points): from 9 s (bands at 275 k-points) to 36 s (bands at 104 k-points) on 16 vCPUs, summing to 2.5 min.", "BoltzTraP2, band interpolation and Boltzmann transport, 4 runs (8 atoms, 7 bands): from 3 s (104 irreducible k-points) to 18 s (2,036 irreducible k-points) on 4 vCPUs (AMD EPYC), summing to 28 s.", "Together these used 42 vCPU-minutes."]}}